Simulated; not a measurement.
{"formula": "Ca4PtAg2", "space_group": "R-3m", "property": "electric field gradients and quadrupole couplings", "method": {"name": "r²SCAN", "program": "dft", "known_error": "In our tests on 74 crystals, 83 quadrupole couplings of various elements lay typically 10% from the measured ones, and within 25% four times in five, though small ones can be far off."}, "notes": ["Spin–orbit coupling is left out, which can move the gradients at and beside Pt. In our tests it moved some heavy elements' by next to nothing, and Bi's in Bi₂Se₃ by over half."], "caution": "Some of these results are doubtful; see the notes after them.", "structure": {"cell": {"a": 5.083, "c": 25.226}, "sites": [["Ca", "6c", 0, 0, 0.1213], ["Ca", "6c", 0, 0, 0.3709], ["Pt", "3a", 0, 0, 0], ["Ag", "6c", 0, 0, 0.2493]], "relaxed_in": "r²SCAN", "starting_structure": "a calculated one from the Alexandria database"}, "values": {"sites": null}, "ground_state": {"method": "r²SCAN", "program": "dft", "energy_above_hull_meV_per_atom": 94, "magnetic_order": "none"}, "notes_on_the_results": {"notes": ["The gradients are for atoms at rest. Vzz is the tensor's principal value of largest size, in 10²¹ V/m², and η its asymmetry. A site's number counts its element's sites in the structure's order. None is given as a value, since a gradient at Pt didn't settle.", "The gradient at Pt didn't settle, since its Vzz of about −0.59 changes by 0.28 on a coarser mesh of k-points.", "Vzz at other sites: Ca1 −1.88, Ca2 +1.93, Ag −2.78.", "At another element's site that isn't called unsure, a coarser mesh of k-points may change the gradient by up to a quarter, or by 0.04 × 10²¹ V/m² where it is small."]}, "run_times": {"this_property": ["r²SCAN single point with electric field gradients, 2 runs (7 atoms, 800 eV cutoff): 34 s (1,323 k-points) and 45 s (2,048 k-points) on 16 vCPUs (Intel Xeon)."]}}